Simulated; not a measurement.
{"material": "amorphous Al₅₈Sr₂₈Si₁₄ oxynitride with 47% N", "family": "silicate glasses and oxynitrides", "design": {"base": "Al", "second": "Si", "second_percent": 14, "third": "Sr", "third_percent": 28, "fourth": null, "fourth_percent": 0, "nitrogen": 47}, "nominal_atomic_percent": {"Al": 26.88, "N": 25.22, "O": 28.44, "Si": 6.49, "Sr": 12.98}, "method": "One cell of this glass, which learned potentials quenched from the melt and DFT then relaxed. One cell's values scatter about the glass's. Springs kept the hot anions from pairing. So fast a quench leaves more disorder than a real glass has, and the composition may really crystallise or unmix. VASP then calculated the cells in r²SCAN+rVV10 at one k-point, without spin. A cell counts as relaxed if no force is over 0.15 eV/Å. A learned potential proposes how the ions follow a strain or a field, and directions in which it slides are pinned. That can leave one cell's modulus a fifth too high. The moduli are Voigt's averages, an upper bound. Neighbours are counted within 1.32 times the cation's usual distance to its three nearest anions, and their means are over the cations. The mean bond length averages each kind of bond's median. The formation energy is from the elements' crystals and molecules, whose runs had their own cutoff and k-meshes, with no correction. The electrons' responses are plain r²SCAN's. The spectrum is of independent electrons on a finer mesh, with the empty bands raised by HSE06's shift. Tauc's line is fitted where α is 30,000 to 200,000 per cm, and no gap is given where it ends well below the cells' lowest transitions. The index is at 633 nm, from ε∞ in a finite field, with that spectrum's dispersion.", "check_against_measurements": {"summary": "Against measurements on dense films and bulk glasses of oxides and oxynitrides, this method's mean error, and its root-mean-square error in a change, were: density 1% low and 5% (45 cases); Young's modulus 18% low and 21% (29 cases); index 1% high and 3% (34 cases); dielectric constant κ 3% low and 37% (76 cases); Tauc gap 13% low and 23% (31 cases, and 1 with no value). Over amorphous materials of all sorts, they were 1% high and 2% for 50 bond lengths, and 1% high and 13% for 53 coordination numbers. No formation energy or thermal conductivity was compared.", "properties": {"density": {"bar": "met", "least_change_taken_as_resolved": "12%"}, "Young's modulus": {"bar": "missed, with an error in a change of 21% (23% among films), against a bar of 11% and 64% for predicting no change", "least_change_taken_as_resolved": "26%"}, "refractive index": {"bar": "missed, with an error in a change of 4.1% among films, against a bar of 3.5% and 19% for predicting no change", "least_change_taken_as_resolved": "7%"}, "dielectric constant κ": {"bar": "missed, with an error in a change of 37% (45% among films), against a bar of 15% and 90% for predicting no change", "least_change_taken_as_resolved": "45%"}, "Tauc gap": {"bar": "missed, with an error in a change of 23%, against a bar of 9% and 39% for predicting no change", "least_change_taken_as_resolved": "26%"}, "mean bond length": {"bar": "missed, with an error in a change of 2.7% among films, against a bar of 2% and 22% for predicting no change", "least_change_taken_as_resolved": "4%"}, "mean coordination number": {"bar": "missed, with an error in a change of 13% (15% among films), against a bar of 10% and 69% for predicting no change", "least_change_taken_as_resolved": "17%"}}}, "atoms_in_the_cell": {"Al": 27, "N": 25, "O": 28, "Si": 6, "Sr": 13}, "density_g_per_cm3": 3.53, "youngs_modulus_gpa": 124.593, "mean_coordination": 4.674, "mean_bond_length_angstrom": 2.126, "formation_energy_ev_per_atom": -2.273, "bulk_modulus_gpa": 101.205, "shear_modulus_gpa": 48.112, "failures": [], "structure_from_the_learned_potential": {"cubic_cell_side_angstrom": 11.001, "positions_angstrom": {"Al": [[10.094, 6.196, 7.853], [5.487, 7.113, 8.69], [10.772, 8.248, 10.409], [3.969, 3.071, 3.444], [0.61, 2.238, 10.644], [9.936, 0.225, 9.33], [3.394, 7.756, 5.855], [2.169, 0.425, 2.217], [7.74, 10.659, 6.978], [1.331, 1.541, 4.465], [9.446, 0.91, 5.047], [8.428, 9.573, 4.708], [2.752, 10.584, 5.095], [1.62, 10.262, 10.722], [5.36, 2.388, 7.555], [2.965, 7.977, 0.284], [8.488, 2.254, 10.936], [1.706, 0.858, 8.087], [1.029, 5.615, 5.578], [2.872, 2.932, 6.198], [8.987, 6.517, 4.798], [4.771, 6.434, 1.884], [5.612, 8.645, 0.07], [7.395, 4.348, 8.76], [8.547, 0.812, 2.053], [5.726, 4.596, 10.628], [3.912, 9.018, 2.762]], "N": [[2.226, 1.124, 6.154], [4.097, 3.803, 10.389], [6.513, 1.076, 6.751], [3.231, 7.751, 4.001], [2.877, 6.614, 1.529], [7.259, 3.521, 10.457], [5.637, 10.317, 10.341], [10.351, 6.25, 6.021], [4.077, 5.054, 3.279], [2.37, 2.163, 3.044], [9.808, 7.782, 8.861], [7.906, 0.506, 0.41], [3.816, 3.632, 7.579], [4.372, 7.698, 10.012], [6.728, 3.599, 7.309], [5.346, 8.217, 1.872], [9.947, 1.968, 9.906], [9.358, 10.394, 6.052], [8.263, 10.28, 8.829], [2.638, 9.674, 1.357], [4.969, 7.386, 6.865], [8.368, 0.11, 3.643], [1.805, 2.413, 9.163], [6.877, 9.378, 5.78], [7.569, 8.553, 10.647]], "O": [[2.356, 10.605, 9.149], [2.243, 6.562, 6.422], [4.481, 1.569, 8.874], [9.172, 8.15, 3.976], [0.411, 3.672, 0.665], [1.292, 5.821, 3.754], [3.999, 10.436, 3.853], [0.424, 5.427, 8.729], [1.382, 0.884, 0.622], [4.282, 2.804, 5.133], [8.931, 5.011, 8.425], [8.84, 5.519, 3.343], [10.778, 10.047, 10.462], [6.134, 5.579, 9.18], [5.23, 2.383, 2.448], [10.282, 7.4, 0.852], [1.405, 10.758, 3.835], [1.536, 8.214, 10.271], [8.9, 2.504, 1.744], [2.752, 9.345, 6.311], [7.343, 6.649, 5.594], [8.991, 2.156, 6.28], [6.03, 5.561, 1.073], [7.111, 7.849, 8.066], [7.073, 2.982, 4.73], [0.048, 0.355, 7.976], [1.413, 3.872, 5.765], [10.671, 1.874, 4.308]], "Si": [[7.299, 10.318, 10.379], [6.569, 7.867, 6.374], [2.822, 6.264, 3.262], [7.419, 2.512, 6.236], [8.294, 8.493, 9.09], [3.444, 2.92, 9.098]], "Sr": [[7.098, 3.929, 2.592], [5.393, 4.967, 5.711], [0.547, 8.265, 2.793], [4.468, 10.146, 8.213], [5.27, 1.504, 0.236], [9.937, 5.198, 10.664], [5.914, 0.741, 4.28], [0.231, 9.115, 6.979], [7.986, 7.477, 1.89], [2.586, 4.11, 1.162], [10.654, 3.844, 3.02], [10.676, 3.181, 7.664], [2.659, 5.872, 8.699]]}}, "structure_relaxed_by_dft": {"cubic_cell_side_angstrom": 11.006, "positions_angstrom": {"Al": [[10.099, 6.208, 7.859], [5.49, 7.117, 8.698], [10.769, 8.261, 10.405], [3.967, 3.068, 3.437], [0.609, 2.227, 10.648], [9.933, 0.235, 9.332], [3.391, 7.76, 5.852], [2.161, 0.408, 2.202], [7.753, 10.672, 6.977], [1.342, 1.544, 4.453], [9.463, 0.902, 5.044], [8.434, 9.572, 4.715], [2.751, 10.586, 5.101], [1.624, 10.247, 10.716], [5.375, 2.383, 7.562], [2.97, 7.989, 0.296], [8.486, 2.259, 10.94], [1.71, 0.86, 8.085], [1.035, 5.606, 5.58], [2.878, 2.925, 6.201], [8.986, 6.512, 4.809], [4.767, 6.433, 1.871], [5.614, 8.654, 0.078], [7.401, 4.356, 8.763], [8.538, 0.826, 2.059], [5.727, 4.598, 10.631], [3.917, 9.021, 2.777]], "N": [[2.224, 1.123, 6.155], [4.097, 3.808, 10.39], [6.52, 1.078, 6.754], [3.222, 7.751, 4.003], [2.873, 6.611, 1.529], [7.254, 3.522, 10.454], [5.632, 10.328, 10.357], [10.357, 6.228, 6.023], [4.077, 5.043, 3.272], [2.382, 2.141, 3.026], [9.808, 7.803, 8.849], [7.904, 0.514, 0.414], [3.834, 3.624, 7.579], [4.378, 7.703, 10.028], [6.739, 3.602, 7.312], [5.342, 8.216, 1.874], [9.946, 1.978, 9.912], [9.37, 10.393, 6.052], [8.263, 10.3, 8.836], [2.652, 9.682, 1.361], [4.966, 7.395, 6.869], [8.384, 0.101, 3.642], [1.808, 2.416, 9.168], [6.884, 9.391, 5.793], [7.568, 8.565, 10.649]], "O": [[2.356, 10.601, 9.137], [2.255, 6.551, 6.42], [4.486, 1.568, 8.878], [9.174, 8.143, 3.991], [0.411, 3.653, 0.673], [1.294, 5.811, 3.758], [4.01, 10.427, 3.875], [0.436, 5.464, 8.733], [1.377, 0.868, 0.612], [4.276, 2.802, 5.125], [8.942, 5.021, 8.445], [8.833, 5.524, 3.345], [10.777, 10.058, 10.45], [6.127, 5.577, 9.178], [5.238, 2.379, 2.451], [10.283, 7.408, 0.848], [1.412, 10.762, 3.835], [1.534, 8.247, 10.302], [8.889, 2.517, 1.741], [2.748, 9.345, 6.318], [7.35, 6.657, 5.612], [9.002, 2.149, 6.278], [6.029, 5.565, 1.065], [7.098, 7.872, 8.079], [7.078, 2.993, 4.732], [0.047, 0.372, 7.986], [1.422, 3.867, 5.771], [10.684, 1.871, 4.3]], "Si": [[7.296, 10.331, 10.39], [6.564, 7.88, 6.382], [2.829, 6.261, 3.264], [7.427, 2.514, 6.24], [8.294, 8.513, 9.092], [3.447, 2.921, 9.101]], "Sr": [[7.092, 3.941, 2.595], [5.393, 4.964, 5.723], [0.531, 8.242, 2.81], [4.483, 10.154, 8.22], [5.269, 1.511, 0.238], [9.967, 5.191, 10.682], [5.918, 0.752, 4.276], [0.243, 9.15, 6.99], [7.991, 7.48, 1.896], [2.584, 4.104, 1.161], [10.639, 3.849, 3.024], [10.675, 3.187, 7.663], [2.689, 5.854, 8.705]]}}, "run_times": ["melt and quench on the learned potential PET-MAD-S 1.6 (with VASP's single points, to correct its pressure), 6 runs (97 to 104 atoms): 5,603 to 7,976 s each on 4 vCPUs (AMD EPYC).", "r²SCAN+rVV10 relaxation in VASP, 6 runs (97 to 104 atoms): 249 to 495 s each on 16 vCPUs (AMD EPYC).", "r²SCAN response to a field in VASP, 4 runs (97 to 104 atoms): 796 to 2,337 s each on 16 vCPUs (AMD EPYC, Intel Xeon).", "r²SCAN+rVV10 force constants in VASP, 4 runs (97 to 104 atoms): 403 to 701 s each on 16 vCPUs (AMD EPYC, Intel Xeon).", "r²SCAN+rVV10 elastic constants in VASP, 6 runs (97 to 104 atoms): 475 to 977 s each on 16 vCPUs (AMD EPYC, Intel Xeon).", "HSE06 levels in VASP, 4 runs (97 to 104 atoms): 87 to 143 s each on 16 vCPUs (AMD EPYC).", "r²SCAN optical spectrum in VASP, 4 runs (97 to 104 atoms): 234 to 587 s each on 16 vCPUs (AMD EPYC, Intel Xeon)."]}